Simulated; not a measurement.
{"formula": "K2Pb2Ge2O7", "space_group": "P-3", "property": "a calculation that gave no result", "of": {"calculation": "band gap's change with temperature"}, "method": {"name": "the non-adiabatic theory of Allen, Heine and Cardona, with r²SCAN's electrons and harmonic phonons from displaced atoms in a supercell", "program": "VASP 6.6.1, and our DFT code for the ground state and the response to a field"}, "notes": ["The remaining notes are on the crystal's structure and ground state.", "The gap in r²SCAN is typically 20 to 30% too narrow, by our tests."], "structure": {"cell": {"a": 5.786, "c": 7.911}, "sites": [["K", "2d", "1/3", "2/3", 0.4241], ["Pb", "2d", "1/3", "2/3", 0.8816], ["Ge", "2c", 0, 0, 0.2255], ["O", "1a", 0, 0, 0], ["O", "6g", 0.1156, 0.3274, 0.708]], "relaxed_in": "r²SCAN", "starting_structure": "a calculated one from the Materials Project"}, "ground_state": {"method": "r²SCAN", "program": "our DFT code", "energy_above_hull_meV_per_atom": 0, "magnetic_order": "none"}, "notes_on_the_results": {"notes": ["In r²SCAN it has an imaginary phonon, of 4i meV, away from Γ, so there are no harmonic vibrations to average over. So soft a mode depends on the functional and the meshes, and needn't mean that the crystal distorts. That phonon's wave vector is (0.667, −0.333, 0.5), in the reciprocal axes of the cell that is given."]}, "run_times": {"this_calculation": ["Our DFT code, r²SCAN single point, 5 runs (13 atoms): from 6 s (48 k-points) to 28 s (192 k-points) on 4 vCPUs (Intel Xeon), summing to 1.9 min.", "Our DFT code, r²SCAN DFPT permittivity and Born charges with their ground state (13 atoms, 48 k-points, further k-points of its own for the field's response): 53 s on 4 vCPUs (Intel Xeon Platinum 8488C).", "The learned potential PET-OMAD, relaxation, and quasi-harmonic phonons in supercells (13-atom unit cell): 2.2 min on 4 vCPUs (AMD EPYC).", "The learned potential PET-MAD, relaxation, and quasi-harmonic phonons in supercells (13-atom unit cell): 3.2 min on 4 vCPUs (AMD EPYC).", "Our DFT code, r²SCAN single point with band energies, 4 runs (13 atoms, 48 k-points, bands at 40 k-points): 13 to 23 s each on 4 vCPUs (Intel Xeon), summing to 80 s.", "The learned potential PET-OMat, relaxation, and quasi-harmonic phonons in supercells (13-atom unit cell): 86 s on 4 vCPUs (Intel Xeon)."]}}